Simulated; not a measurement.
{"formula": "Pd4AuSb", "space_group": "C2/m", "property": "Mössbauer parameters", "of": {"nucleus": "121Sb"}, "method": {"name": "r²SCAN", "program": "dft", "known_error": "In our tests its isomer shifts missed 16 measured ones by 0.5 mm/s on average, and its quadrupole couplings missed 83 measured ones of various elements, three of them Sb's, by 10% in the median."}, "notes": ["The parameters are for atoms at rest. Velocities are for the γ ray of 37.13 keV. The coupling is eQVzz, for the ground level's tabulated quadrupole moment Q of −543 mb (Stone, IAEA, INDC(NDS)-0833, 2021).", "The isomer shift is against InSb, from the density at the nucleus by a straight line that is fitted to the measured shifts of 16 sites. In our tests that line put InSb itself at +0.47 mm/s, and not at zero. How well it ranks similar crystals hasn't been tested.", "Spin–orbit coupling is left out, which can move the gradients at and beside Au and Sb. In our tests it moved some heavy elements' by next to nothing, and Bi's in Bi₂Se₃ by over half."], "values": {"sites": {"Sb": {"isomer_shift_mm_per_s": 0.9, "quadrupole_coupling_mm_per_s": -4.73, "Vzz_1e21_V_per_m2": 10.8, "asymmetry": 0.5, "Vzz_axis": "along c (towards a neighbouring Au)"}}}, "structure": {"cell": {"a": 8.884, "b": 3.981, "c": 5.82, "beta": 109.09}, "sites": [["Pd", "4i", 0.335, 0, 0.1699], ["Pd", "4i", 0.3335, 0, 0.6661], ["Au", "2a", 0, 0, 0], ["Sb", "2c", 0, 0, 0.5]], "relaxed_in": "r²SCAN", "starting_structure": "a calculated one from the Alexandria database"}, "ground_state": {"method": "r²SCAN", "program": "dft", "energy_above_hull_meV_per_atom": 55, "magnetic_order": "none"}, "notes_on_the_results": {"notes": ["By Löwdin's projections, Sb's valence shell holds 1.60 s and 3.19 p electrons, of which the p orbital along the axis of Vzz holds 1.04 electrons, and the two across it 1.08 each on average. These counts move charge from anions to cations, so they compare only between sites with like neighbours, and to about 0.03 electron. In our tests an imbalance of under 0.2 electron followed the gradient poorly. In a few test crystals an s electron was worth about −19 mm/s of shift, and a p electron +1."]}, "run_times": {"this_property": ["r²SCAN single point with electric field gradients, 2 runs (6 atoms): 10 s (1,920 k-points) and 57 s (4,500 k-points) on 16 vCPUs.", "r²SCAN single point (6 atoms, 972 k-points): 63 s on 4 vCPUs (Intel Xeon).", "Together these used 22 vCPU-minutes."]}}